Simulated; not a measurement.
{"formula": "GeTe", "space_group": "R3m", "property": "point defect", "of": {"defect": "Si on Te's site"}, "method": {"name": "DD-RSH-CAM supercell at one k-point, with the atoms relaxed from where r²SCAN+rVV10 left them after a search in PBEsol, and corrected for its size, with r²SCAN+rVV10's changes of energy in a larger supercell of 100 atoms", "program": "VASP 6.6.1, with our DFT code for the band gap and the permittivities, and pydefect 0.10.1 for the correction", "known_error": "This sort of defect wasn't checked systematically, but donors' levels deeper than 0.1 eV were 0.4 eV from measured ones on average, and anion vacancies' 0.2 eV; those tests had no larger supercell and no relaxation in the hybrid. This method failed a later check on impurities in Ge, which was that check's only host with a gap under 1 eV. It missed 3 of 7 measured levels, and we allowed at most a fifth. With each missed one put at a band edge, it was off by 30% of the gap on average, and a guess of mid-gap by 38%. That leaves out 23 more, which it hadn't settled or hadn't been run for."}, "notes": ["Charges from 0 to −2 were calculated, in a supercell of 50 atoms whose images lie 10.8 Å apart. There, at one mean-value k-point, away from Γ, VASP relaxed 14 defect structures with PBEsol, and then, with r²SCAN+rVV10, the best at each charge that the defect held. A relaxation stops, often at its first step in the second functional, once it is predicted to gain under 4 meV more in the first or 8 meV in the second, and that gain is counted. One that runs out of steps may have up to 50 meV left. The size correction (after Kumagai and Oba) uses a static permittivity of 39 to 104 by axis.", "Only the nearest neighbours are listed, so longer bonds may be left out.", "A shallow level's depth isn't the hybrid's own, since the model takes its mass and permittivity from the study in r²SCAN.", "The remaining notes are on the crystal's structure and ground state.", "A real form can lie above another if it is made at high pressure or temperature. DFT can also misrank two forms, as r²SCAN puts rutile above anatase, and hcp Co above bcc.", "Without spin–orbit coupling, a narrow gap in r²SCAN+rVV10 of a compound of Sb, Te, Hg or Tl can be too wide as well as too narrow."], "caution": "Some of these results are doubtful; see the notes after them.", "structure": {"cell": {"a": 4.172, "c": 10.81}, "sites": [["Ge", "3a", 0, 0, 0], ["Te", "3a", 0, 0, 0.4677]], "relaxed_in": "r²SCAN+rVV10", "starting_structure": "a calculated one from the Materials Project"}, "values": {"host_band_gap_eV": 0.56, "stable_charges": [0, -1, -2], "further_charges_may_be_stable": true, "transition_levels": [{"charges": "0/-1", "above_valence_band_eV": 0.0, "below_conduction_band_eV": 0.56, "kind": "shallow acceptor"}, {"charges": "-1/-2", "above_valence_band_eV": 0.0, "below_conduction_band_eV": 0.56, "kind": "shallow acceptor"}]}, "ground_state": {"method": "r²SCAN+rVV10", "program": "our DFT code", "energy_above_hull_meV_per_atom": 24, "magnetic_order": "none"}, "notes_on_the_results": {"notes": ["VASP then relaxed the perfect cell and three of the defect's structures in DD-RSH-CAM, on the same lattice but without dispersion forces. The perfect cell's atoms moved by up to 0.01 Å, which gained 0.01 eV, and the defect's structures were given the same moves beforehand. The valence-band top is the perfect cell's highest level, moved by r²SCAN's step from its k-point to the true top, and the gap of 0.6 eV is DD-RSH-CAM's by our DFT code. These values leave out spin–orbit coupling, which narrows the ground state's gap by 0.08 eV. DD-RSH-CAM's share of exact exchange falls from 100% at short range to 3% at long range, which is the inverse of the crystal's electronic permittivity, and is half way between at 0.4 Å.", "With r²SCAN+rVV10, VASP also relaxed the states that are stable or nearly so in a larger supercell, of 100 atoms whose images lie 14.0 Å apart, and corrected them likewise. That changed their energies by +0.05 eV at −2. DD-RSH-CAM wasn't run in that cell, and its energies at those charges are given the same changes.", "As the Fermi level rises through the gap, the defect's charge goes from 0 to −1, then −2. (0/−1) is shallow: no deeper state of its hole was found, and a hydrogen-like model with a calculated band mass of 0.18 free-electron masses binds it by under 0.01 eV. (−1/−2) is shallow: no deeper state of its hole was found, and a hydrogen-like model with a calculated band mass of 0.18 free-electron masses binds it by under 0.01 eV. No positive state was found to be stable in the gap.", "Counting from the valence-band top, the study from r²SCAN+rVV10's energies, in HSE06's gap of 0.7 eV, has (0/−1) shallow, under 0.01 eV from the valence-band top by a hydrogen-like model; (−1/−2) shallow, under 0.01 eV from the valence-band top by a hydrogen-like model.", "At a charge of −2, it has 6 Ge at 2.55 to 2.81 Å, where Te had 6 Ge at 2.81 to 3.23 Å.", "At a charge of 0 it can rearrange, but the best such structure that was found misses being stable by 0.41 eV where it comes nearest: it has 5 Ge at 2.53 to 2.76 Å, where Te had 6 Ge at 2.81 to 3.23 Å (of which 1 Ge is now 4.00 Å away), and lies 0.8 Å off the site.", "In DD-RSH-CAM some of the charge is in a band at a charge of −1, so that state is left out.", "The defect's own relaxation in DD-RSH-CAM gained 0.01 eV at 0 and 0.01 eV at −2.", "No run was made at a positive charge, since the search stops where PBEsol shows no level of the defect's own for more holes, so such a state isn't ruled out.", "These further numbers aren't settled. A state at a charge of −1 isn't counted, since some of the charge is in a band. If it is counted, then by DD-RSH-CAM's own states, at 0, −1 and −2, (−1/−2) lies 0.18 eV inside the valence band. The energy of so spread a hole depends on the cell. At its one k-point, the perfect crystal's highest filled level lies 0.41 eV below the valence-band top, and the hole gains up to 0.05 eV by exchange with itself.", "The functionals r²SCAN+rVV10, HSE06 and DD-RSH-CAM agree that this defect can turn negative (an acceptor level), and that it is stable at a charge of 0, −1 and −2. A level counts here however deep it is, and needn't dope the crystal. Further charges may be stable in each. Of the levels that can be compared, (0/−1) differs most: r²SCAN+rVV10, HSE06 and DD-RSH-CAM make it shallow by the same hydrogen-like model, and differ by under 1% of the gap. These results aren't independent: each hybrid starts from r²SCAN+rVV10's structures and spins and tries no other charge, and r²SCAN+rVV10 takes HSE06's band edges.", "The remaining notes are on the crystal's structure and ground state.", "The crystal lies 24 meV per atom above another structure of this formula, one from Alexandria in space group R-3m, whose strongest bonds, judged by their lengths, form layers."]}, "run_times": {"this_property": ["Our DFT code, r²SCAN DFPT permittivity and Born charges with their ground state (2 atoms, 9×9×9 k-mesh, 18×18×18 k-mesh for the density and further k-points of its own for the field's response): 2.1 min on 4 vCPUs (Intel Xeon 6975P-C).", "Our DFT code, RPA@r²SCAN dielectric matrix at one q-point with its ground state (2 atoms, 2×2×2 k-mesh, 488 empty bands, 150 eV screening cutoff): 3 s on 4 vCPUs (AMD EPYC).", "Our DFT code, DD-RSH-CAM single point (2 atoms, 7×7×7 k-mesh): 14 s on 16 vCPUs (AMD EPYC).", "Our DFT code, DD-RSH-CAM's screened stand-in single point with band energies (2 atoms, 7×7×7 k-mesh, bands at 8 k-points): 44 s on 16 vCPUs (AMD EPYC).", "Our DFT code, r²SCAN single point, 2 runs (2 atoms): 4 s (9×9×9 k-mesh) and 7 s (196 k-points) on 4 vCPUs (Intel Xeon).", "Our DFT code, r²SCAN single point with band energies, 4 runs (2 atoms): from 4 s (432 k-points, bands at 45 k-points) to 12 s (432 k-points, bands at 249 k-points) on 4 vCPUs, summing to 24 s.", "Our DFT code, HSE06 single point with band energies (2 atoms, 7×7×7 k-mesh, bands at 8 k-points): 24 s on 16 vCPUs (AMD EPYC).", "Our DFT code, r²SCAN DFPT Γ-point phonons, permittivity and Born charges with their ground state (2 atoms, 9×9×9 k-mesh, 18×18×18 k-mesh for the density and further k-points of its own for the field's response): 2.0 min on 4 vCPUs (AMD EPYC).", "pydefect, finite-size charge corrections, 10 runs: 2 to 3 s each on 4 vCPUs (AMD EPYC), summing to 22 s.", "Its runs, timed or not, include those on the perfect crystal, and the semilocal search for the defect's structures."]}}